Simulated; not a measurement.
{"formula": "MgCd2Te3", "space_group": "Cc", "property": "point defect", "of": {"defect": "Pm on Cd's site", "site": ["Cd", "4a", 0.0007, 0.2493, 0.5018]}, "method": {"name": "r²SCAN+rVV10 supercell at one k-point, searched from several starting structures in PBEsol, corrected for its size, and set against HSE06's band edges, with the 4f electrons of Pm held in the core, as many as Pm³⁺ has", "program": "VASP 6.6.1, with our DFT code for the band edges and the permittivity, and pydefect 0.10.1 for the correction", "known_error": "This sort of defect wasn't checked systematically, but donors' levels deeper than 0.1 eV were 0.4 eV from measured ones on average, and anion vacancies' 0.6 eV; any level at which the 4f shell of Pm gains or loses an electron is missing, and so is any charge that needs one; formation energies were 0.5 eV off for Schottky and Frenkel pairs, nearly all in halides, and a like calculation of neutral oxygen vacancies was 0.8 eV off."}, "notes": ["Charges from +1 to −1 were calculated, in a supercell of 48 atoms whose images lie 12.1 Å apart. There, at one mean-value k-point, away from Γ, VASP relaxed 13 defect structures with PBEsol, and then, with r²SCAN+rVV10, the best at each charge that the defect held. A relaxation stops, often at its first step in the second functional, once it is predicted to gain under 4 meV more in the first or 8 meV in the second, and that gain is counted. One that runs out of steps may have up to 50 meV left. The size correction (after Kumagai and Oba) uses a static permittivity of 9.1 to 9.2 by axis. Of two sites it is on the one that is lowest at a charge of +1, by 0.00 eV in PBEsol. Its other charges were started only there, and on another site its levels may differ.", "The 4f electrons of Pm are held in the core, so any band edge, level or trapping that they would bring is left out.", "Only the nearest neighbours are listed, so longer bonds may be left out.", "The remaining notes are on the crystal's structure and ground state.", "The gap in r²SCAN+rVV10 is typically 20 to 30% too narrow, by our tests.", "With spin–orbit coupling a gap in r²SCAN+rVV10 is usually too narrow, so it needn't be nearer the real one than the gap without."], "structure": {"cell": {"a": 7.946, "b": 13.766, "c": 7.953, "beta": 109.47}, "sites": [["Mg", "4a", 0, 0.0829, 0], ["Cd", "4a", 0.0007, 0.2493, 0.5018], ["Cd", "4a", 0.0013, 0.4166, 0.0012], ["Te", "4a", 0.3715, 0.0836, 0.1244], ["Te", "4a", 0.3776, 0.2522, 0.6251], ["Te", "4a", 0.3784, 0.4189, 0.1291]], "relaxed_in": "r²SCAN+rVV10", "starting_structure": "a calculated one from the Alexandria database"}, "values": {"host_band_gap_eV": 2.15, "stable_charges": [1, 0], "transition_levels": [{"charges": "+1/0", "above_valence_band_eV": 2.12, "below_conduction_band_eV": 0.02, "kind": "shallow donor"}], "formation_energy_with_fermi_level_at_valence_band_top_eV": {"+1": 0.1, "0": 2.23, "-1": 4.41}, "formation_energy_with_fermi_level_in_mid_gap_eV": 1.18, "growth_for_these_energies": {"favours_the_defect": "most", "chemical_potentials_from_elements_at_0_K_eV": {"Pm": -2.78, "Cd": 0.0}, "in_equilibrium_with": ["elemental Cd", "solid CdTe from the Materials Project", "solid Pm₂Te₃ (structure by analogy)"]}}, "ground_state": {"method": "r²SCAN+rVV10", "program": "our DFT code", "energy_above_hull_meV_per_atom": 2, "magnetic_order": "none"}, "notes_on_the_results": {"notes": ["Aligned by the mean electrostatic potential, HSE06's valence-band top lies 0.24 eV below r²SCAN+rVV10's, and its conduction-band bottom 0.13 eV above r²SCAN+rVV10's, whose gap is 1.78 eV with the supercell's settings. These values leave out spin–orbit coupling, which narrows the ground state's gap by 0.26 eV. Unless it is said below, a deep level stays put while those edges move, so its depth changes by that edge's shift.", "The level (+1/0) is shallow: no deeper state of its electron was found by a search that began in PBEsol, and a hydrogen-like model with a calculated band mass of 0.15 free-electron masses binds it by roughly 0.024 eV. No negative state was found to be stable in the gap (though −1 misses by only 0.03 eV).", "At a charge of +1, it has 4 Te at 3.00 Å, where Cd had 4 Te at 2.82 Å.", "At a charge of −1 it or the atoms near it can rearrange, but the best such structure that was found misses being stable by 0.03 eV where it comes nearest: it has 4 Te at 3.01 to 3.12 Å and 1 Cd at 3.05 Å, where Cd had 4 Te at 2.82 Å, and lies 0.3 Å off the site, and one Cd atom has moved 1.8 Å towards the defect's site.", "These energies put the crystal 2 meV per atom above its competing phases of other formulas, which is within the functional's error, so it is taken as level with them, which narrows the chemical potentials' range or fixes them."]}, "run_times": {"this_property": ["Our DFT code, r²SCAN single point, 2 runs (12 atoms): 16 s (3×3×3 k-mesh) and 43 s (96 k-points) on 4 vCPUs (Intel Xeon 6975P-C).", "Our DFT code, r²SCAN single point with band energies, 3 runs (12 atoms): from 18 s (3×3×3 k-mesh, bands at 5 k-points) to 40 s (3×3×3 k-mesh, bands at 80 k-points) on 4 vCPUs, summing to 88 s.", "Our DFT code, HSE06 single point (12 atoms, 3×3×3 k-mesh): 2.4 min on 16 vCPUs (AMD EPYC).", "Our DFT code, r²SCAN DFPT Γ-point phonons, permittivity and Born charges with their ground state (12 atoms, 36 k-points, 180-point k-mesh for the density and further k-points of its own for the field's response): 11 s on one H100 GPU.", "pydefect, finite-size charge corrections, 18 runs: 2 to 4 s each on 4 vCPUs (AMD EPYC), summing to 51 s.", "Its runs, timed or not, include those on the perfect crystal, and any on an element, but not those behind its hull of competing phases."]}}